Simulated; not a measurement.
{"formula": "Mg6SeS5", "space_group": "C2/m", "property": "point defect", "of": {"defect": "interstitial H"}, "method": {"name": "HSE06 supercell at one k-point, with the atoms held where r²SCAN left them after a search in PBEsol, and corrected for its size", "program": "VASP 6.6.1, with our DFT code for the band gap and the permittivities, and pydefect 0.10.1 for the correction", "known_error": "This sort of defect wasn't checked systematically, but donors' levels deeper than 0.1 eV were 0.3 eV from measured ones on average, and anion vacancies' 0.5 eV."}, "notes": ["Charges from +1 to −1 were calculated, in a supercell of 48 atoms whose images lie 9.8 Å apart. There, at one mean-value k-point, away from Γ, VASP relaxed twelve defect structures with PBEsol, and then, with r²SCAN, the best at each charge that the defect held. A relaxation stops, often at its first step in the second functional, once it is predicted to gain under 4 meV more in the first or 8 meV in the second, and that gain is counted. One that runs out of steps may have up to 50 meV left. The size correction (after Kumagai and Oba) uses a static permittivity of 15.3.", "Only its likeliest places were calculated, so a lower one may have been missed. Only the nearest neighbours are listed, so longer bonds may be left out.", "The remaining notes are on the crystal's structure and ground state.", "The gap in r²SCAN is typically 20 to 30% too narrow, by our tests."], "caution": "Some of these results are doubtful; see the notes after them.", "values": {"host_band_gap_eV": 3.54, "stable_charges": null, "transition_levels": [{"charges": "+1/-1", "above_valence_band_eV": null, "below_conduction_band_eV": null}]}, "structure": {"cell": {"a": 6.43, "b": 11.138, "c": 6.428, "beta": 109.47}, "sites": [["Mg", "4i", 0.2568, 0, 0.7463], ["Mg", "8j", 0.245, 0.3293, 0.7475], ["Se", "2a", 0, 0, 0], ["S", "2d", 0, 0.5, 0.5], ["S", "4g", 0, 0.3336, 0], ["S", "4h", 0, 0.1667, 0.5]], "relaxed_in": "r²SCAN", "starting_structure": "a calculated one from the Alexandria database"}, "ground_state": {"method": "r²SCAN", "program": "our DFT code", "energy_above_hull_meV_per_atom": 9, "magnetic_order": "none"}, "notes_on_the_results": {"notes": ["VASP then ran HSE06 on three of the defect's structures and on the perfect cell, with the atoms held. Those are the states that were stable in r²SCAN or might become so, and the hybrid hasn't tested any other charge. The valence-band top is the perfect cell's highest level, moved by r²SCAN's step from its k-point to the true top, and the gap of 3.5 eV is HSE06's by our DFT code.", "As the Fermi level rises through the gap, the defect's charge seems to go from +1 to −1. (+1/−1) isn't settled: at a charge of 0, the study in r²SCAN, with self-interaction taken out, traps its electron, and the hybrid binds it less than that study does, and by under 0.6 eV if at all, on a structure from that study. Whatever that state's energy, the charges +1 and −1 cross 2.61 eV above the valence-band top and 0.93 eV below the conduction-band bottom, so the donor level is at least that deep. The charge of −1 may not be stable at all, since the state at a charge of 0 may lie lower.", "Counting from the valence-band top, the study from r²SCAN's energies, in the same gap, has (+1/0) at 2.60 eV; (0/−1) unsettled at 2.70 eV. That study's energy at a charge of 0 isn't plain r²SCAN's, whose self-interaction tends to spread a carrier. The trapped electron's energy is taken from its orbital, as calculated in the same structure without that carrier. Not all of that study's levels are settled.", "At a charge of +1, it has 1 S at 1.40 Å. At a charge of −1, it has 4 Mg at 1.92 to 2.15 Å.", "With self-interaction taken out, the study in r²SCAN traps an electron 0.94 eV from the conduction-band bottom, at a charge of 0. Methods can differ by half an eV or more on such a carrier, even on one structure.", "These further numbers aren't settled. A state at a charge of 0 isn't counted, since a carrier is bound less than in r²SCAN with its self-interaction taken out. If it is counted, then by HSE06's own states, at +1, 0 and −1, the metastable (+1/0) lies 0.31 eV below the conduction-band bottom.", "HSE06 often makes so wide a gap too narrow, by a few tenths of an eV or, in the widest, by over 2 eV, so levels may lie further from one edge or both than is given, and one just inside the true gap may be missed."]}, "run_times": {"this_property": ["Our DFT code, r²SCAN single point (12 atoms, 36 k-points): 8 s on 4 vCPUs (AMD EPYC).", "Our DFT code, HSE06 single point with band energies (12 atoms, 3×3×3 k-mesh, bands at 3 k-points): 40 s on 16 vCPUs (AMD EPYC).", "Our DFT code, r²SCAN single point with band energies (12 atoms, 100 k-points, bands at 4 k-points): 9 s on 4 vCPUs (AMD EPYC).", "Our DFT code, r²SCAN DFPT Γ-point phonons, permittivity and Born charges with their ground state (12 atoms, 36 k-points, further k-points of its own for the field's response): 37 s on 16 vCPUs (AMD EPYC).", "pydefect, finite-size charge corrections, 18 runs: 1 to 3 s each on 4 vCPUs, summing to 41 s.", "Its runs, timed or not, include those on the perfect crystal, and the semilocal search for the defect's structures."]}}